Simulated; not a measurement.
{"formula": "HfO2", "space_group": "P2_1/c", "property": "point defect", "of": {"defect": "Pb on Hf's site"}, "method": {"name": "HSE06 supercell at one k-point, with the atoms relaxed from where r²SCAN left them after a search in PBEsol, and corrected for its size, with r²SCAN's changes of energy in a larger supercell of 144 atoms", "program": "VASP 6.6.1, with our DFT code for the band gap and the permittivities, and pydefect 0.10.1 for the correction", "known_error": "This sort of defect wasn't checked systematically, but donors' levels deeper than 0.1 eV were 0.3 eV from measured ones on average, and anion vacancies' 0.5 eV; those tests had no larger supercell and no relaxation in the hybrid. This method failed a later check on impurities of many sorts, though it would have passed without the cases in Ge. It missed 11 of 52 measured levels, and we allowed at most a fifth. With each missed one put at a band edge, it was off by 17% of the gap on average, and a guess of mid-gap by 24%. That leaves out 54 more, which it hadn't settled or hadn't been run for. Of the 33 in hosts other than Ge it missed 2, and was off by 9%, against that guess's 24%."}, "notes": ["Charges from +2 to −2 were calculated, in a supercell of 72 atoms whose images lie 9.5 Å apart. There, at one mean-value k-point, away from Γ, VASP relaxed 47 defect structures with PBEsol, and then, with r²SCAN, the best at each charge that the defect held. A relaxation stops, often at its first step in the second functional, once it is predicted to gain under 4 meV more in the first or 8 meV in the second, and that gain is counted. One that runs out of steps may have up to 50 meV left. The size correction (after Kumagai and Oba) uses a static permittivity of 15 to 20 by axis.", "An electron that might trap itself beside it wasn't sought.", "The remaining notes are on the crystal's structure and ground state.", "The gap in r²SCAN is typically 20 to 30% too narrow, by our tests."], "caution": "Some of these results are doubtful; see the notes after them.", "structure": {"cell": {"a": 5.115, "b": 5.181, "c": 5.296, "beta": 99.48}, "sites": [["Hf", "4e", 0.2238, 0.0419, 0.2918], ["O", "4e", 0.0519, 0.7424, 0.5216], ["O", "4e", 0.4302, 0.1667, 0.6556]], "relaxed_in": "r²SCAN", "starting_structure": "a measured one from the Crystallography Open Database"}, "values": {"stable_charges": null, "transition_levels": null}, "ground_state": {"method": "r²SCAN", "program": "our DFT code", "energy_above_hull_meV_per_atom": 0, "magnetic_order": "none"}, "notes_on_the_results": {"notes": ["VASP then relaxed the perfect cell and six of the defect's structures in HSE06, on the same lattice. The perfect cell's atoms moved by up to 0.01 Å, which gained 0.02 eV, and the defect's structures were given the same moves beforehand. The valence-band top is the perfect cell's highest level, moved by r²SCAN's step from its k-point to the true top. The gap of 5.72 eV is HSE06's by our DFT code on r²SCAN's structure, plus the 0.03 eV by which relaxing widened it at the cell's k-point. These values leave out spin–orbit coupling, which hardly changes the ground state's gap.", "With r²SCAN, VASP also relaxed the states that are stable or nearly so in a larger supercell, of 144 atoms whose images lie 12.4 Å apart, and corrected them likewise. That changed their energies by +0.12 eV at +2, +0.01 eV at +1, −0.01 eV at 0, −0.05 eV at −1 and −0.13 eV at −2. HSE06 wasn't run in that cell, and its energies at those charges are given the same changes.", "Its levels in HSE06 aren't settled, since the study in r²SCAN, with self-interaction taken out, traps a hole on it, and the hybrid binds it less than that study does, and by under 0.6 eV if at all, starting from a structure from that study.", "Counting from the valence-band top, the study from r²SCAN's energies, in HSE06's gap of 5.69 eV on r²SCAN's structure, has (+2/+1) unsettled at 0.05 eV; (+1/0) at 0.38 eV; (0/−2) at 3.03 eV. That study's energy at a charge of +1 isn't plain r²SCAN's, whose self-interaction tends to spread a carrier. The trapped hole's energy is taken from its orbital, as calculated in the same structure without that carrier. Not all of that study's levels are settled.", "These further numbers aren't settled. By HSE06's own states, at +2, +1, 0, −1 and −2, the metastable (+1/0) lies 0.15 eV above the valence-band top, (+2/0) lies 0.36 eV above the valence-band top and (0/−2) lies 2.63 eV below the conduction-band bottom.", "This defect has no settled list of stable charges in HSE06 or DD-RSH-CAM, so the functionals aren't compared on those, or on whether it has donor or acceptor levels. The one level that can be compared is (0/−2): r²SCAN and DD-RSH-CAM put it 53% and 55% of the way up their gaps, and differ by 2% of the gap. Levels that aren't settled in HSE06 or DD-RSH-CAM are left out of this comparison, and the functionals may differ more on those. These results aren't independent: each hybrid starts from r²SCAN's structures and spins and tries no other charge, and r²SCAN takes HSE06's band edges.", "Across a series of dopants on Hf's site in this crystal, r²SCAN and HSE06 agree on the trend of the levels that both give as values. Among 7 dopants, 18 pairs of those levels have the same charges and lie at least 5% of the gap apart in some functional, and both put 18 of these pairs in the same order. That leaves out any level that one of them doesn't settle, on which they may agree less. On whether a dopant can turn positive, negative, both or neither anywhere in the gap, they agree for 7 of the 7 whose stable charges both give. DD-RSH-CAM has too few of those levels to be compared."]}, "run_times": {"this_property": ["Our DFT code, r²SCAN single point (12 atoms, 72 k-points): 15 s on 4 vCPUs (Intel Xeon).", "Our DFT code, HSE06 single point with band energies (12 atoms, 40 k-points, bands at 5 k-points): 63 s on 16 vCPUs (Intel Xeon).", "Our DFT code, r²SCAN single point with band energies (12 atoms, 126 k-points, bands at 4 k-points): 15 s on 4 vCPUs (Intel Xeon).", "Our DFT code, r²SCAN DFPT Γ-point phonons, permittivity and Born charges with their ground state (12 atoms, 72 k-points, further k-points of its own for the field's response): 29 s on 16 vCPUs (Intel Xeon).", "pydefect, finite-size charge corrections, 63 runs: 1 to 4 s each on 4 vCPUs, summing to 2.5 min.", "Its runs, timed or not, include those on the perfect crystal, and the semilocal search for the defect's structures."]}}